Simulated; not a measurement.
{"material": "amorphous Ge₃₀Se₅₀Te₂₀", "nominal_atomic_percent": {"Ge": 30.0, "Se": 50.0, "Te": 20.0}, "how_its_cells_were_made": "A learned potential (a NEP) cooled 6 melts of about 100 atoms (starting temperature 1200 K) at 0.7 K/ps, under 0.3 GPa, and another, PET-MAD, annealed them. VASP, in r²SCAN+rVV10 without spin, then relaxed each glass's atoms and volume at 0 K. The melts were cooled under a load, which was chosen to bring six trial glasses near their measured densities. So fast a quench leaves more disorder than a real glass has, and the composition may really crystallise or unmix.", "cell": "Number 4 of 6. One cell's values scatter about the glass's.", "atoms_in_the_cell": {"Ge": 30, "Se": 50, "Te": 20}, "structure": {"method": "A learned potential's quench, last relaxed in r²SCAN+rVV10 by our DFT code.", "cubic_cell_side_angstrom": 14.664, "positions_angstrom": {"Ge": [[6.9, 14.55, 1.21], [9.77, 9.51, 8.35], [8.15, 1.04, 12.69], [12.7, 0.41, 7.69], [6.84, 7.08, 13.27], [1.29, 0.87, 13.68], [3.8, 2.72, 11.4], [14.19, 0.08, 4.4], [1.49, 5.27, 12.18], [2.03, 10.69, 10.34], [11.27, 11.35, 1.73], [5.36, 4.55, 6.88], [11.31, 6.36, 7.81], [4.38, 5.97, 1.23], [8.24, 11.69, 2.61], [6.69, 8.75, 10.55], [7.87, 6.48, 1.99], [12.79, 6.05, 5.08], [11.54, 6.38, 2.99], [10.34, 2.2, 10.04], [6.84, 2.73, 9.64], [0.46, 12.45, 7.26], [0.97, 7.11, 2.7], [1.72, 12.02, 13.68], [6.01, 4.27, 3.9], [4.21, 12.06, 7.63], [5.73, 13.1, 4.47], [14.25, 3.41, 14.19], [3.27, 5.18, 9.58], [4.7, 14.2, 13.23]], "Se": [[5.95, 6.22, 5.26], [3.59, 13.4, 3.59], [8.84, 6.73, 14.51], [6.07, 2.64, 5.62], [12.7, 7.88, 6.6], [6.64, 4.96, 8.81], [8.06, 10.53, 9.72], [13.34, 13.04, 8.69], [10.93, 0.19, 6.17], [8.64, 1.76, 8.41], [7.36, 3.17, 11.95], [13.79, 5.36, 13.01], [11.88, 9.64, 9.46], [14.39, 1.41, 6.37], [14.54, 12.42, 4.93], [4.88, 0.96, 0.43], [0.55, 12.09, 11.61], [8.71, 1.18, 0.32], [5.81, 7.73, 2.03], [2.83, 0.32, 11.86], [5.16, 5.42, 13.71], [7.23, 0.1, 3.56], [1.56, 3.4, 10.44], [6.15, 10.86, 3.8], [10.45, 13.14, 3.12], [1.13, 1.27, 3.08], [7.19, 12.36, 0.49], [9.09, 7.27, 7.91], [3.04, 4.62, 7.22], [4.11, 11.93, 13.63], [12.58, 2.09, 9.34], [3.99, 4.08, 2.63], [1.45, 9.93, 0.06], [7.64, 4.11, 2.2], [6.69, 13.97, 11.94], [2.11, 6.54, 0.68], [10.21, 4.43, 10.93], [4.79, 1.65, 9.33], [5.9, 13.57, 6.83], [5.98, 9.26, 12.8], [2.09, 8.62, 11.57], [10.25, 0.55, 11.74], [1.21, 13.74, 0.56], [11.49, 4.49, 6.3], [7.81, 6.73, 11.16], [1.95, 2.99, 14.52], [13.77, 1.41, 12.98], [13.66, 3.61, 1.82], [9.45, 9.89, 1.44], [2.44, 13.7, 7.39]], "Te": [[9.26, 13.19, 7.09], [11.2, 8.9, 11.79], [13.23, 7.88, 1.46], [12.42, 0.15, 2.52], [13.2, 10.13, 3.09], [11.15, 4.02, 1.97], [5.15, 9.72, 6.68], [3.32, 10.36, 1.83], [0.97, 10.03, 8.05], [3.26, 1.17, 4.4], [4.42, 11.8, 10.23], [10.2, 11.32, 12.56], [2.12, 9.02, 3.97], [10.04, 10.76, 6.08], [12.29, 5.67, 10.12], [1.07, 6.91, 9.95], [4.75, 8.14, 8.83], [9.34, 7.25, 3.99], [0.6, 5.41, 4.61], [12.17, 12.34, 14.15]]}}, "density": {"method": "The volume that VASP's r²SCAN+rVV10 gave after the learned potential's quench.", "known_error": "It was about 4% under the measured density in 32 chalcogenide glasses and films.", "g_per_cm3": 4.57}, "thermal_conductivity": {"method": "Calculated by the harmonic theory of Allen and Feldman, in r²SCAN+rVV10 without spin, by our plane-wave PAW DFT code. That relaxed the cell's atoms again at its volume, to 0.003 eV/Å, and found its force constants by perturbation theory, at 300 eV and Γ. They were interpolated to 4×4×4 wavevectors, with the long-ranged forces of the Born charges. A mode's diffusivity sums its couplings to the others by the heat flux, and we gave that sum's delta function a Gaussian's standard deviation of 0.36 meV, which is four spacings of the lower half of the modes. The modes have Bose–Einstein statistics, and the structure is frozen at every temperature. Anharmonicity, the long free paths of sound waves, any electrons' heat and a film's interfaces are left out.", "known_error": "It usually reads low, and it failed its check on changes. For about 35 chalcogenide glasses and films at room temperature, it gave a median of about 0.75 of the measured value, and 0.6 to 1.15 for eight in ten. Most bulk selenides read about 0.7, as did Ge₂Sb₂Te₅, the best-measured film, while one laboratory's films and two Te-rich glasses mostly read high. It followed the changes among bulk Ge–Ga–Se glasses, but among like tellurides it did worse than assuming none. Other temperatures are unchecked, and many such glasses soften or crystallise below 600 K.", "at_300_k_w_per_m_k": 0.146, "along_x_y_and_z_at_300_k_w_per_m_k": [0.142, 0.121, 0.175], "by_temperature_w_per_m_k": {"100 K": 0.132, "150 K": 0.14, "200 K": 0.143, "250 K": 0.145, "300 K": 0.146, "400 K": 0.147, "500 K": 0.147, "600 K": 0.147}}, "dielectric_response": {"method": "Perturbation theory in r²SCAN+rVV10 by our DFT code, on one shifted k-point, with the ions' part from the harmonic modes at Γ. One soft mode can dominate that part in a cell.", "known_error": "These weren't checked against measurements, and defect levels in a quenched cell's gap can inflate them. In 99 chalcogenide cells the electronic constant was a median 6% above that of a method in VASP, and the static one 9%.", "electronic_dielectric_constant": 8.23, "static_dielectric_constant": 13.7, "mean_born_charges_e": {"Ge": 2.36, "Se": -1.32, "Te": -0.25}}, "run_times": ["r²SCAN+rVV10 relaxation, perturbation theory with a field and Allen–Feldman sums in our DFT code (100 atoms): 1,147 s on 16 vCPUs (AMD EPYC)."]}